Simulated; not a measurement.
{"formula": "TlCdBr3", "space_group": "Pnma", "property": "surface energy and band edges", "of": {"face": "(1 0 1)", "termination": "Tl, with Br at 1.89 Å, Tl at 2.80 Å, Br at 3.18 Å, Br at 3.29 Å and Cd at 4.13 Å beneath it as cut"}, "method": {"name": "r²SCAN+rVV10 on a slab, with HSE06 for the band edges that are marked so", "program": "dft", "known_error": "In our tests on ten faces, ionisation energies were on average 0.4 eV off in HSE06 and 0.8 in r²SCAN, and up to 1.1 and 1.7 too low (MgO), and seven faces' affinities 0.3 and 0.4 eV off on average, and up to 0.9 and 1.2; the surface energy is untested."}, "notes": ["The band edges are the crystal's own, and leave out the face's states in the gap.", "The cut isn't flat, but goes round some atoms.", "The slab is bare and stoichiometric. A learned potential (PET-OMat) chose its cut and starting positions, from which r²SCAN+rVV10 relaxed it, with its middle held. A reconstruction may have been missed.", "The remaining notes are on the crystal's structure and ground state.", "Without spin–orbit coupling, the gap in r²SCAN+rVV10 of a halide of Tl or Pb is typically about 10% too narrow.", "With spin–orbit coupling a gap in r²SCAN+rVV10 is usually too narrow, so it needn't be nearer the real one than the gap without."], "structure": {"cell": {"a": 9.331, "b": 4.115, "c": 15.331}, "sites": [["Tl", "4c", 0.0666, 0.25, 0.1758], ["Cd", "4c", 0.3333, 0.25, 0.9431], ["Br", "4c", 0.2093, 0.25, 0.7856], ["Br", "4c", 0.3361, 0.25, 0.5067], ["Br", "4c", 0.4744, 0.25, 0.1056]], "relaxed_in": "r²SCAN+rVV10", "starting_structure": "a measured one from the Crystallography Open Database", "slab": {"atoms": 60, "thickness_A": 23.9, "surface_cell": {"a": 4.12, "b": 17.95, "gamma": 90.0}}}, "values": {"surface_energy_J_per_m2": 0.35, "ionisation_energy_eV": 5.12, "electron_affinity_eV": 2.0, "ionisation_energy_hse06_eV": 5.33, "electron_affinity_hse06_eV": 1.75, "gap_at_face_eV": 2.19, "filled_surface_states_above_valence_top_eV": 0.12, "empty_surface_states_below_conduction_bottom_eV": 0.81, "tensile_surface_stress_averaged_over_directions_N_per_m": 0.1, "outer_atoms_move_out_from_slab_middle_A": {"Tl": -0.49}}, "ground_state": {"method": "r²SCAN+rVV10", "program": "dft", "energy_above_hull_meV_per_atom": 0, "magnetic_order": "none"}, "notes_on_the_results": {"notes": ["The cut breaks 19.0 Tl–Br (3.38 to 3.46 Å) bonds per nm², besides 5.4 Tl–Br (3.95 Å) contacts, for the two new faces together.", "The values leave out spin–orbit coupling, which takes the crystal's gap from 3.12 to 2.84 eV, and can move both band edges.", "Another cut of this face gives 0.24 J/m²."]}, "run_times": {"this_property": ["The learned potential PET-OMat, first guess at the structure, which DFT may not use (20 atoms): 9 s on 4 vCPUs (Intel Xeon).", "The learned potential PET-OMat, screening and relaxations of candidate slabs, 3 runs (at most 128 atoms): from 58 s (1 face) to 8.1 min (14 faces) on 16 vCPUs, summing to 11 min.", "r²SCAN+rVV10 relaxation in a fixed cell, 8 runs (cell with vacuum): from 12 s (20 atoms, 8 k-points, 5 steps) to 53 s (60 atoms, 4 k-points, 7 steps) on 16 vCPUs, summing to 4.4 min.", "r²SCAN+rVV10 single point, 5 runs (20 atoms): from 20 s (25 k-points) to 43 s (15 k-points, cell with vacuum) on 4 vCPUs (Intel Xeon), summing to 2.4 min.", "r²SCAN+rVV10 single point, 10 runs (cell with vacuum): from 7 s (40 atoms, 3 k-points) to 2.2 min (60 atoms, 10 k-points) on 16 vCPUs, summing to 5.0 min.", "r²SCAN+rVV10 single point with band energies, 4 runs (cell with vacuum): from 31 s (40 atoms, 15 k-points, bands at 21 k-points) to 98 s (60 atoms, 10 k-points, bands at 21 k-points) on 16 vCPUs (AMD EPYC), summing to 4.2 min.", "r²SCAN+rVV10 single point with band energies, 2 runs (20 atoms, bands at 1 k-point): 16 s (12 k-points) and 18 s (20 k-points) on 4 vCPUs (Intel Xeon).", "HSE06 single point with band energies (20 atoms, 12 k-points, bands at 3 k-points): 33 s on 32 vCPUs (Intel Xeon).", "HSE06 single point, 4 runs (cell with vacuum): from 22 s (20 atoms, 6 k-points) to 92 s (40 atoms, 3 k-points) on 16 vCPUs, summing to 3.6 min.", "Together these used 8.0 vCPU-hours.", "These runs were for 4 cuts of its faces together."]}}